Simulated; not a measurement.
{"formula": "BaPd(IO3)4", "space_group": "P1", "property": "relaxed structure and ground state", "method": {"name": "rev-vdW-DF2", "program": "VASP 6.6.1", "in_general": "The crystal is relaxed with density functional theory in VASP, a plane-wave PAW code, using rev-vdW-DF2, a nonlocal van der Waals functional, with spin. DFT starts from a learned potential's guess (PET-MAD or PET-OMat) where that lies near the starting structure, and from the starting structure too where the guess goes far. A few collinear magnetic orders are tried wherever a moment survives, and the relaxation keeps the starting symmetry unless such an order lowers it. All this is at 0 K, for perfectly ordered crystals, without zero-point energy, spin–orbit coupling or a Hubbard U. VASP gives the energies, forces and stresses, and our own optimiser moves the atoms and the cell, with the stress corrected for the finite cutoff."}, "structure": {"cell": {"a": 5.729, "b": 7.305, "c": 8.005, "alpha": 105.59, "beta": 93.54, "gamma": 112.81}, "sites": [["Ba", "1a", 0.0086, 0.0006, -0.0073], ["Pd", "1a", 0.2061, 0.9958, 0.476], ["I", "1a", 0.3033, 0.6847, 0.683], ["I", "1a", 0.3139, 0.6465, 0.1696], ["I", "1a", 0.6186, 0.3438, 0.8451], ["I", "1a", 0.6837, 0.309, 0.3397], ["O", "1a", 0.0298, 0.3931, 0.0966], ["O", "1a", 0.0652, 0.7707, 0.5907], ["O", "1a", 0.1024, 0.79, 0.2327], ["O", "1a", 0.1629, 0.6827, 0.8847], ["O", "1a", 0.28, 0.2049, 0.7149], ["O", "1a", 0.3328, 0.2208, 0.3593], ["O", "1a", 0.438, 0.6533, 0.3886], ["O", "1a", 0.4918, 0.3261, 0.0506], ["O", "1a", 0.5763, 0.9433, 0.7735], ["O", "1a", 0.631, 0.6036, 0.8669], ["O", "1a", 0.6751, 0.0552, 0.217], ["O", "1a", 0.8179, 0.3284, 0.5622]], "relaxed_in": "rev-vdW-DF2", "starting_structure": "a measured one from the Crystallography Open Database", "before_relaxation": {"space_group": "P1", "cell": {"a": 5.753, "b": 7.33, "c": 8.119, "alpha": 105.49, "beta": 94.39, "gamma": 112.42}, "sites": [["Ba", "1a", 0, 0, 0], ["Pd", "1a", 0.2128, 0.9973, 0.4757], ["I", "1a", 0.2985, 0.6913, 0.6889], ["I", "1a", 0.3077, 0.6441, 0.1756], ["I", "1a", 0.6072, 0.3428, 0.8489], ["I", "1a", 0.6821, 0.307, 0.3455], ["O", "1a", 0.0314, 0.3975, 0.0949], ["O", "1a", 0.0744, 0.7745, 0.5884], ["O", "1a", 0.1074, 0.7906, 0.2329], ["O", "1a", 0.1694, 0.6942, 0.8845], ["O", "1a", 0.2884, 0.212, 0.7066], ["O", "1a", 0.3424, 0.2166, 0.3568], ["O", "1a", 0.4244, 0.6466, 0.3865], ["O", "1a", 0.4844, 0.3097, 0.0453], ["O", "1a", 0.5784, 0.938, 0.7711], ["O", "1a", 0.6264, 0.6029, 0.8772], ["O", "1a", 0.6944, 0.0628, 0.227], ["O", "1a", 0.8134, 0.3406, 0.5641]]}}, "values": {"volume_Å3_per_atom": 16.23, "density_g_per_cm3": 5.36, "formation_energy_eV_per_atom": -0.79, "band_gap_eV": 1.91, "least_direct_gap_eV": 1.99, "magnetic_order": "none"}, "measured": ["Measured at an unlisted temperature: a = 5.753 Å, b = 7.330 Å, c = 8.119 Å, α = 105.49°, β = 94.39° and γ = 112.42° (Sun et al., Inorganic Chemistry, 2010; COD 4316840). The relaxed volume is 2.2% smaller. In the measured cell, the relaxed fractional coordinates put every atom within 0.12 Å of its measured place. One I atom's 3 nearest O in the measured crystal lie at a mean of 1.81 Å, and in the relaxed one the same atoms lie at a mean of 1.86 Å. Either the calculation or the measurement may be at fault, since published coordinates are often much less sure than the cell."], "notes_on_the_results": {"notes": ["Relaxed BaPd(IO₃)₄: space group P1, 18 atoms in the primitive cell, 16.23 Å³ per atom, 5.36 g/cm³", "Neighbours: Ba has 10 O at 2.71 to 3.31 Å [2 more O at 3.90 to 3.94 Å]. Pd has 4 O (2 at 2.00 and 2 at 2.02 Å) [PdO₄ square, angles 86 to 93°]. I1, I2, I3 and I4 have 3 O at 1.83 to 1.90 Å [IO₃ trigonal pyramid]. O1, O4, O8, O9, O10 and O11 have 1 I at 1.83 to 1.85 Å and 1 Ba at 2.71 to 2.77 Å. O2, O5 and O6 have 1 I at 1.88 to 1.89 Å, 1 Pd at 2.00 to 2.02 Å (I–O–Pd 114 to 119°) and 1 Ba at 3.02 to 3.31 Å. O3 has 1 I at 1.90 Å, 1 Pd at 2.00 Å (I–O–Pd 116°) and 1 Ba at 2.91 Å. O7 and O12 have 1 I at 1.83 to 1.84 Å. The shortest Ba–Pd distance is 3.98 Å.", "Formation energy: −0.790 eV per atom, from bcc Ba (space group Im-3m), fcc Pd (space group Fm-3m, ferromagnetic in rev-vdW-DF2, unlike the real metal), solid I₂ (space group Cmce) and O₂ molecules.", "Magnetism: no moments survive from a start with parallel spins.", "Band gap (rev-vdW-DF2): 1.91 eV, indirect, from the zone-boundary point k = (0, 0, 0.5) to a point near k = (0.04, 0.39, −0.29). The least direct gap is 1.99 eV, at a point near k = (0.09, 0.39, −0.36). Here k is in the reciprocal axes of the conventional cell."]}, "run_times": {"this_calculation": ["VASP, rev-vdW-DF2 single point, 2 runs (18 atoms): 79 s (24 k-points, spin-polarised, light settings) and 98 s (80 k-points) on 32 vCPUs (AMD EPYC).", "The learned potential PET-OMat, finite-difference Hessian to precondition DFT's relaxation (18 atoms): 17 s on 4 vCPUs (AMD EPYC).", "VASP, rev-vdW-DF2 relaxation (18 atoms, 24 k-points, 4 steps): 2.7 min on 32 vCPUs (AMD EPYC).", "VASP, rev-vdW-DF2 single point with band energies (18 atoms, 48 k-points, bands at 238 k-points): 5.7 min on 32 vCPUs (AMD EPYC).", "Together these used 6.1 vCPU-hours."]}}